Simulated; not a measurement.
{"formula": "Au8AlSn2", "space_group": "C2/m", "property": "relaxed structure and formation energy", "method": {"name": "r²SCAN", "program": "dft", "known_error": "On alloys and other crystals with few anions or none in our tests, it missed measured formation enthalpies by 0.05 eV per atom and volumes by 1.5% on average. Its competing phases and elements may have used any of our builds. Put on one zero, their energies agreed within 0.13 meV per atom in nine of ten, but about one magnetic run in fifty ended in another state."}, "notes": ["The values with spin–orbit coupling rest on a further run, with no atom moved. All the others leave it out.", "The hull is built from a list of measured and predicted phases of these elements, in the same method. Most of those were relaxed by a learned potential and then loosely by DFT, which in a few left the potential's cell as it was.", "In our tests the cohesive energies of 22 transition metals missed by 0.4 eV per atom on average, and a compound carries its elements' errors in proportion.", "The states at the Fermi level are averaged over about 0.1 eV.", "A label such as Au1 counts that element's sites, in the structure's order.", "The formation energy is relative to fcc Au, fcc Al and grey Sn.", "Our list of phases has no other structure of this formula, so none was compared.", "r²SCAN puts grey tin, the reference for Sn, about 0.1 eV per atom too far below white tin, the metal (against the real difference in Mehl et al., arXiv:2010.07168). So a metal's formation energy can be about 0.1 eV too high for each Sn atom, as our fit to measured intermetallics also finds, with a wide scatter. That changes its energy above the hull only where elemental Sn is a competing phase."], "structure": {"cell": {"a": 14.149, "b": 4.23, "c": 7.366, "beta": 100.13}, "sites": [["Au", "4i", 0.1249, 0, 0.7839], ["Au", "4i", 0.1515, 0, 0.2882], ["Au", "4i", 0.3156, 0, 0.9551], ["Au", "4i", 0.4899, 0, 0.7824], ["Al", "2a", 0, 0, 0], ["Sn", "4i", 0.3461, 0, 0.4503]], "relaxed_in": "r²SCAN", "before_relaxation": {"source": "a calculated one from the Alexandria database", "space_group": "C2/m", "cell": {"a": 14.123, "b": 4.349, "c": 7.35, "beta": 98.95}, "sites": [["Au", "4i", 0.1264, 0, 0.7787], ["Au", "4i", 0.152, 0, 0.2806], ["Au", "4i", 0.3164, 0, 0.9638], ["Au", "4i", 0.4909, 0, 0.7827], ["Al", "2a", 0, 0, 0], ["Sn", "4i", 0.3473, 0, 0.4558]]}}, "values": {"formation_energy_eV_per_atom": -0.081, "energy_above_hull_meV_per_atom": 63, "cohesive_energy_eV_per_atom": 3.49, "band_gap_eV": 0.0, "states_at_fermi_level_per_eV_per_atom": 0.35, "unenhanced_sommerfeld_coefficient_mJ_per_K2_per_mol_of_atoms": 0.84, "density_g_per_cm3": 14.08, "volume_Å3_per_atom": 19.73, "magnetic_order": "none", "formation_energy_with_spin_orbit_eV_per_atom": -0.083, "band_gap_with_spin_orbit_eV": 0.0, "states_at_fermi_level_with_spin_orbit_per_eV_per_atom": 0.36, "dimensions_of_bonding": 3, "is_polar": false, "nearest_neighbours_Å": {"Au–Al": 2.58, "Au–Au": 2.77, "Au–Sn": 2.8}, "neighbours": {"Au1": "1 Al at 2.58 Å, 5 Au (1 at 2.77, 2 at 2.85 and 2 at 2.88 Å) and 2 Sn at 2.80 Å", "Au2": "1 Al at 2.74 Å, 3 Sn (1 at 2.80 and 2 at 2.86 Å) and 4 Au (2 at 2.86 and 2 at 2.90 Å)", "Au3": "9 Au at 2.77 to 3.07 Å", "Au4": "2 Al at 2.64 Å, 7 Au at 2.85 to 3.17 Å and 2 Sn at 2.89 and 3.12 Å", "Al": "8 Au (2 at 2.58, 4 at 2.64 and 2 at 2.74 Å) [distorted cube]", "Sn": "7 Au at 2.80 to 3.12 Å"}, "shortest_distances_of_other_pairs_Å": {"Sn–Sn": 3.62}, "lowest_mixture_of_other_formulas": [{"formula": "Au4Al", "space_group": "P2_13", "share_of_atoms": 0.455, "formation_energy_eV_per_atom": -0.212, "structure_is_from": "the Materials Project"}, {"formula": "AuSn", "space_group": "P6_3/mmc", "share_of_atoms": 0.364, "formation_energy_eV_per_atom": -0.13, "structure_is_from": "the Materials Project"}, {"formula": "Au", "share_of_atoms": 0.182}], "energy_above_that_mixture_meV_per_atom": 63}, "notes_on_the_results": {"notes": ["DFT reaches this structure both by itself and after a learned potential has taken the relaxation's first steps. No distortion of lower symmetry was looked for, except any that an order of spins or orbitals brings, so the crystal may be unstable against one.", "No lower state came from starting with parallel spins."]}, "run_times": {"relaxation_and_ground_state": ["The learned potential PET-MAD, first guess at the structure, which DFT may not use (11 atoms): 20 s on 4 vCPUs (AMD EPYC).", "r²SCAN single point, 3 runs (11 atoms): from 21 s (160 k-points, light settings) to 23 s (48 k-points, spin-polarised) on 4 vCPUs (Intel Xeon), summing to 67 s.", "r²SCAN single point, 3 runs (11 atoms): from 12 s (432 k-points) to 15 s (160 k-points, spin-polarised, light settings) on 16 vCPUs (Intel Xeon), summing to 41 s.", "r²SCAN relaxation, 3 runs (11 atoms): from 6 s (72 k-points, 4 steps) to 61 s (432 k-points, 7 steps) on 16 vCPUs, summing to 78 s.", "r²SCAN single point with band energies (11 atoms, 225 k-points, bands at 282 k-points): 35 s on 16 vCPUs (Intel Xeon).", "r²SCAN single point with density of states (11 atoms, 80 k-points, 640-point k-mesh for the density of states): 19 s on 16 vCPUs (Intel Xeon).", "r²SCAN+SOC single point with density of states (11 atoms, 80 k-points, 640-point k-mesh for the density of states): 1.9 min on 16 vCPUs (Intel Xeon).", "Together these used 83 vCPU-minutes."]}}